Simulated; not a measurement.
{"what": "Modifying a surface, as before an etch: N replaced by 3 F, on β-Si₃N₄(0001) with 6.0 F and 6.0 NH per nm²", "coverage": "6 exchanges in the cell, which is 4.0 per nm², or 2 for each (1×1) cell of the unreconstructed face", "series": "The coverage changes, through 1, 2, 3, 4 and 6 in the cell.", "method": "Plane-wave PAW DFT in our DFT code, with a smooth cutoff centred on 570 eV, a Γ-centred 2×2 mesh, a dipole correction, and Gaussian smearing of 0.02 eV, extrapolated to zero. Slabs and gases were relaxed in r²SCAN+rVV10. RPBE, rev-vdW-DF2 and HSE06 are single points on the r²SCAN+rVV10 structures and lattice, and of those only rev-vdW-DF2 has dispersion. The cell keeps the untreated lattice, so a modified layer can be strained. Energies have no zero-point, thermal or spin–orbit terms, and none is a barrier. Each slab's energy had a search for lower electronic states, spin-polarised ones included (a lighter one in HSE06). Each gas is the lowest of a few shapes, in each functional's own lowest spin, which needn't be the measured ground state.", "starting_surface": "F₉H₂₇N₆₀Si₄₅, over 149.9 Å². The slab was cut from the bulk crystal, with five atomic planes. Its lowest layers are held at the bulk's places, and their cut bonds are capped with H. Its top was annealed with the learned potential PET-MAD-S 1.6, and r²SCAN+rVV10 then chose among several forms. The crystal's own narrow channels run straight through the slab, to its held back. Its lowest empty level lies at its back.", "search": "Basin hopping with short anneals, on the learned potentials PET-MAD-XS and PET-MAD-S (1.6), which have no spin, tried 21,700 structures, with the added atoms on the surface, in its bonds and beneath it. From the lowest, 400 more were tried on another learned potential. The lowest structures at a neighbouring coverage (after a further search) were also tried here, first on a learned potential. The surface's own atoms could move, but none was added or lost beyond the exchange, which fixes only the net composition. A structure didn't count if a molecule had come off, if two like added atoms had bonded, if one lay among the held atoms, or if it stood over 6 Å above the starting top. DFT calculated 20 of them and relaxed 17, with PET-MAD-S choosing the optimiser's steps. The lowest in this cell needn't be the real surface's form, nor one that it can reach.", "known_errors": "This surface's values haven't been checked against measurements. On elemental metals, r²SCAN+rVV10 overbound 14 measured adatoms by a mean 12% of their bonds (0.41 eV), and RPBE erred by 5%. Against nine measured enthalpies of reactions among main-group gases, the bare electronic energies were off by a mean 2% (0.16 eV) in r²SCAN+rVV10, 8% in RPBE, 5% in rev-vdW-DF2 and 2% in HSE06. Against four of tungsten's fluorides, which also lack spin–orbit coupling, r²SCAN+rVV10 overbound by a mean 7% (0.9 eV). Removal energies haven't been checked against measurements, and aren't etch rates. They can jump by several eV between coverages, with how well the hole heals. Of about 1,600 whose remaining atoms another calculation also reached, a fifth were over 10% lower with the rest in its lowest known form. RPBE's removal energies can be far below the others'. In one test each on Si, TiN and HfO₂, relaxing the slabs in RPBE at its own volume raised them by 1, 5 and 19% (up to 0.65 eV), which closed under a fifth of that difference. A second search, twice as hard and from another seed, ended over 0.05 eV a cell above or below the first in 3 of 78 plain overlayers, and in 33 of 76 rebuilt layers. Those 33 differed by a median 3% of the mean reaction energy (0.04 eV), and four by over 10%. On the same structures and one k-point, VASP differed from our DFT code by a mean 0.7% in both 173 reaction energies (0.01 eV) and 100 removal energies (0.03 eV). Lower structures can still have been missed. A rebuilt layer's shift of levels depends on the structure that its search ended in, which all the methods share. In 76 such layers a second search moved it by a mean 22% (0.24 eV) in r²SCAN+rVV10, and by up to 2 eV, with a change of sign. It moved 78 plain overlayers' shifts by a mean 4%, and seven of those by 0.05 to 0.5 eV.", "lowest_structure_in_r²SCAN+rVV10": "Back bonds broken in the cell, besides those of the atoms that were exchanged: 11 (1 of them to the starting surface's bridging OH, NHₓ or F). Added atoms that lie beneath a neighbour: 0. Atoms other than H, N, O, S and halogens that lie over 1.2 Å from the starting places that they best match: 6 Si (up to 3.8 Å; 6 lifted by over 1.5 Å, and at most 3.8). New bonds among the surface's own atoms: 6 Si–N.", "reaction_energies_eV (negative is downhill)": [{"reaction": "N(surface) + 3 HF(g) → 3 F(surface) + NH₃(g)", "mean_from_the_starting_surface": {"r²SCAN+rVV10": -3.06, "RPBE": -2.6, "rev-vdW-DF2": -2.71, "HSE06": -2.7}, "methods_on_its_sign": "they agree", "mean_from_4_to_6_in_the_cell": {"r²SCAN+rVV10": -4.4, "RPBE": -4.24, "rev-vdW-DF2": -4.05, "HSE06": -4.22}}, {"reaction": "N(surface) + 3/2 F₂(g) → 3 F(surface) + 1/2 N₂(g)", "mean_from_the_starting_surface": {"r²SCAN+rVV10": -10.5, "RPBE": -9.89, "rev-vdW-DF2": -10.0, "HSE06": -10.32}, "methods_on_its_sign": "they agree"}], "taking_off_an_atom": {"about": "The energy to take one atom of the surface into the gas, alone or with ligands from within 5 Å. PET-MAD-S ranked up to 12 unlike atoms that have enough within that reach, mostly with only their own and the nearest others, and DFT relaxed what the easiest of those left behind. That had no further search, so each value is an upper bound on its reaction's energy in this cell. A lone atom was taken from a modified site. Bonds and moves are net changes, since a like atom can drop into the hole. Only these products were tried.", "from_this_surface": [{"leaves_as": "SiF₄(g)", "its_unpaired_electrons_in_r²SCAN+rVV10": 0, "energy_eV": {"r²SCAN+rVV10": 0.83, "RPBE": 0.39, "rev-vdW-DF2": 0.71, "HSE06": 0.53}, "methods_on_the_sign": "they agree", "bonds_cut": {"Si–N": 1, "Si–F": 1}, "net_bonds_gained_by_the_rest": {"Si–N": 1}, "its_ligands": "It had 3 of its 4 ligands, and took 1 from other atoms.", "atoms_tried": 6, "largest_move_of_the_rest_Å": 2.62}]}, "the_modified_layer": {"about": "All in r²SCAN+rVV10, as means over each group. For the surface's own atoms, two numbers are the values before and after the modification. Bonds are judged by distance. A back bond joins two of the starting surface's atoms, other than H and terminal groups, and counts as broken once it's 25% longer or another atom has gone into it. ICOHP (more negative for a stronger covalent bond, and not a bond energy) and the bond order ICOBI come from our DFT code's own, still provisional projection, and compare only between bonds of the same elements. Bader's charges are left out where their basins are in doubt. Löwdin's depend on the projection, and show only trends.", "added_atoms": [{"atoms": "18 F, bonded to 1 Si", "height_over_those_Å": 0.91, "Bader_charge_e": -0.87, "Löwdin_charge_e": -0.47, "F–Si": {"length_Å": 1.578, "ICOHP_eV": -9.02, "ICOBI": 0.67}}], "lowest_and_highest_added_atom_over_the_starting_top_Å": [-1.49, 3.75], "mean_distance_to_the_nearest_like_added_atom_Å": {"F": 2.8}, "the_surface's_atoms": [{"atoms": "9 Si, bonded to 1 F of the added atoms", "rise_Å": -0.02, "Bader_charge_e": [3.24, 3.28], "change_of_Löwdin_charge_e": 0.13, "back_bonds_an_atom": {"before": 3.7, "kept": 2.7, "broken": 0.3, "lost_in_the_exchange": 0.7}, "kept_back_bonds": {"to": "N", "length_Å": [1.729, 1.713], "ICOHP_eV": [-8.16, -8.41], "ICOBI": [0.785, 0.801]}}, {"atoms": "3 lifted Si, bonded to 1 F of the added atoms", "rise_Å": 1.91, "Bader_charge_e": [3.27, 3.31], "change_of_Löwdin_charge_e": 0.16, "back_bonds_an_atom": {"before": 3.0, "kept": 0.3, "broken": 1.3, "lost_in_the_exchange": 1.3, "new": {"N": 1.7}}, "kept_back_bonds": {"to": "N", "length_Å": [1.715, 1.7], "ICOHP_eV": [-8.2, -8.51], "ICOBI": [0.783, 0.823]}}, {"atoms": "3 lifted Si, bonded to 2 F of the added atoms", "rise_Å": 2.65, "Bader_charge_e": [3.27, 3.35], "change_of_Löwdin_charge_e": 0.3, "back_bonds_an_atom": {"before": 3.0, "kept": 0.7, "broken": 1.3, "lost_in_the_exchange": 1.0, "new": {"N": 0.3}}, "kept_back_bonds": {"to": "N", "length_Å": [1.704, 1.689], "ICOHP_eV": [-8.49, -8.7], "ICOBI": [0.808, 0.833]}}], "broken_back_bonds_in_the_cell": 11}, "levels_eV": {"about": "The edges are the highest filled and lowest empty levels on the mesh, from the vacuum over the top face. The whole slab's are often states of its untreated back, so the upper half's take only levels with a third or more of their weight above about the starting slab's middle, and can jump by 1 eV or more as a level crosses that share. They are a thin slab's, which may be surface states, and aren't the bulk's ionisation energy or electron affinity.", "edges": {"r²SCAN+rVV10": {"before": {"whole_slab": [-6.26, -1.6], "upper_half": [-6.26, -0.93]}, "after": {"whole_slab": [-7.53, -2.83], "upper_half": [-7.53, -2.02]}}, "HSE06": {"before": {"whole_slab": [-6.92, -1.87], "upper_half": [-6.92, -0.9]}, "after": {"whole_slab": [-8.24, -3.15], "upper_half": [-8.24, -1.77]}}}, "rise_of_the_vacuum_level_over_the_held_atoms'_potential": {"r²SCAN+rVV10": 1.24, "RPBE": 1.21, "rev-vdW-DF2": 1.2, "HSE06": 1.29}}, "other_structures": {"others_that_r²SCAN+rVV10_relaxed_to_within_0.01_to_0.2_eV_a_cell": 5}, "structure": {"about": "Relaxed in r²SCAN+rVV10, in Cartesian Å, and without its 60 deepest atoms.", "cell": [[13.158, 0.0, 0.0], [-6.579, 11.395, 0.0], [0.0, 0.0, 28.0]], "added": ["F -3.20 6.46 14.00", "F -2.43 8.78 13.35", "F -0.51 5.20 13.07", "F 6.22 8.98 13.03", "F -0.12 9.85 11.69", "F 4.59 10.37 11.67", "F 6.50 5.84 11.66", "F -0.10 1.99 11.66", "F -2.37 9.56 10.50", "F 8.77 7.32 9.23", "F 2.18 11.14 9.22", "F 2.16 3.54 9.21", "F 4.58 10.01 8.80", "F 4.59 2.43 8.80", "F -1.99 6.22 8.79", "F 2.20 6.56 8.78", "F 8.77 2.76 8.78", "F -4.39 10.33 8.76"], "others": ["Si -3.03 7.44 12.80", "F -4.44 7.78 12.19", "Si -1.03 5.40 11.60", "Si 5.64 9.20 11.59", "N -2.08 6.72 11.59", "N -1.74 3.99 10.97", "N 4.88 7.82 10.96", "H 10.41 4.03 10.91", "H 3.89 7.94 10.80", "F 0.26 5.67 10.71", "F 5.30 0.45 10.68", "F 6.84 9.63 10.67", "H -2.32 7.05 10.66", "Si 5.51 6.31 10.54", "Si -1.09 2.49 10.53", "Si -0.99 10.32 10.49", "F 4.29 5.32 10.44", "F 10.84 1.50 10.40", "F 2.00 8.84 10.22", "F 8.59 5.03 10.21", "F 2.01 1.23 10.21", "N -0.21 2.37 9.04", "N 6.38 6.18 9.04", "N -0.18 9.98 9.02", "Si 1.48 2.11 9.02", "Si 8.06 5.91 9.01", "Si 1.50 9.71 9.00", "H 7.21 8.95 8.38", "H 0.63 5.09 8.38", "H 7.21 1.29 8.37", "H 10.56 0.77 8.35", "H 3.98 4.56 8.34", "H -2.70 8.44 8.32", "N 4.38 0.01 7.68", "N 4.38 7.61 7.66", "N 10.95 3.81 7.66", "Si -1.15 2.42 7.58", "Si 5.43 6.22 7.58", "Si -1.15 10.03 7.57", "N 1.95 1.36 7.55", "N 8.53 5.16 7.55", "N 1.96 8.96 7.55", "Si 5.05 1.59 7.54", "Si -3.90 11.20 7.53", "Si 5.05 9.18 7.53", "Si 9.26 3.60 7.52", "Si 2.69 7.39 7.52", "Si -1.52 5.38 7.52", "N 0.15 5.24 7.49", "N 6.73 1.44 7.49", "N 6.73 9.04 7.49", "N -2.17 8.67 7.48", "N 4.41 4.87 7.48", "N 10.99 1.07 7.48", "N 8.76 7.60 6.17", "N 8.76 0.00 6.17", "N 2.19 3.80 6.17", "Si 7.73 8.99 6.11", "Si 1.16 5.19 6.11", "Si 7.73 1.39 6.11", "N 6.37 6.21 6.11", "N -0.21 2.41 6.11", "N -0.21 10.00 6.11", "Si 3.90 4.01 6.11", "Si 10.48 0.21 6.11", "Si -2.68 7.81 6.10", "Si 1.51 2.21 6.10", "Si 8.09 6.01 6.10", "Si 1.51 9.81 6.09", "N -4.39 10.39 6.09", "N 8.76 2.79 6.09", "N 4.57 2.40 6.09", "N 2.18 6.59 6.09", "N 4.57 10.00 6.09", "N -2.01 6.20 6.09"]}, "run_times": ["r²SCAN+rVV10 relaxation of the starting surface in our DFT code, with other functionals' single points (141 atoms): 465 s on 16 vCPUs (AMD EPYC).", "r²SCAN+rVV10 relaxations of a gas in our DFT code, with other functionals' single points, 5 runs (2 to 5 atoms): 56 to 1,851 s each on 8 vCPUs (AMD EPYC).", "relaxations with the treatment undone, on the learned potential PET-MAD-S (1.6): 163 s on 16 vCPUs (AMD EPYC 9755).", "HSE06 single points in our DFT code, from r²SCAN+rVV10's states, 2 runs (141 to 153 atoms): 1,055 to 2,373 s each on 32 vCPUs (AMD EPYC 9755).", "basin hopping on the learned potentials PET-MAD-XS and PET-MAD-S (1.6), 3 runs (153 atoms): 7,725 to 11,044 s each on 16 vCPUs (AMD EPYC).", "random changes to structures, with no calculation, 2 runs: 12 to 14 s each on 4 vCPUs (AMD EPYC).", "relaxations with a learned potential, and not DFT, 3 runs (153 atoms): 4 to 49 s each on one shared H100.", "r²SCAN+rVV10 relaxations of a coverage's candidates in our DFT code, with other functionals' single points (153 atoms): 6,619 s on 16 vCPUs (Intel Xeon).", "r²SCAN+rVV10 relaxations of the surfaces that products leave behind, in our DFT code, with other functionals' single points (148 atoms): 518 s on 16 vCPUs (AMD EPYC)."]}